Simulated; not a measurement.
{"formula": "VBe12", "space_group": "I4/mmm", "property": "Raman spectrum", "method": {"name": "harmonic modes at Γ, from force constants by displacements in r²SCAN", "program": "The DFT code, with our own scripts for the modes and their symmetries", "known_error": "In our tests on 8 metals, half of 23 measured Raman lines were met within 2.1%, but three were 13 to 15% off."}, "notes": ["The lines' areas aren't calculated.", "Scattering by magnons is left out.", "The k-points can move a metal's low modes far: in our tests a denser mesh raised one by half in one metal, and made a large imaginary one real in another.", "The remaining notes are on the crystal's structure and ground state.", "r²SCAN can give a metal moments that are too large, or that the real one lacks, and can choose the wrong order."], "caution": "Some of these results are doubtful; see the notes after them.", "structure": {"cell": {"a": 7.213, "c": 4.139}, "sites": [["V", "2a", 0, 0, 0], ["Be", "8f", 0.25, 0.25, 0.25], ["Be", "8i", 0.3488, 0, 0], ["Be", "8j", 0.2884, 0.5, 0]], "relaxed_in": "r²SCAN", "starting_structure": "a calculated one from the Materials Project"}, "values": {"lines_allowed_by_symmetry": 8, "strongest_line_cm-1": null, "strongest_line_percent_of_area": null, "strongest_line_efficiency_1e-9_per_cm_per_sr": null, "total_efficiency_1e-9_per_cm_per_sr": null, "lines": [{"frequency_cm-1": 295, "symmetry": "B1g", "kinetic_energy_and_motion": "Be 100%"}, {"frequency_cm-1": 355, "symmetry": "Eg", "kinetic_energy_and_motion": "Be 100%"}, {"frequency_cm-1": 512, "symmetry": "B2g", "kinetic_energy_and_motion": "Be 100%"}, {"frequency_cm-1": 540, "symmetry": "Eg", "kinetic_energy_and_motion": "Be 100%"}, {"frequency_cm-1": 560, "symmetry": "A1g", "kinetic_energy_and_motion": "Be 100%"}, {"frequency_cm-1": 584, "symmetry": "B1g", "kinetic_energy_and_motion": "Be 100%"}, {"frequency_cm-1": 595, "symmetry": "A1g", "kinetic_energy_and_motion": "Be 100%"}, {"frequency_cm-1": 710, "symmetry": "B2g", "kinetic_energy_and_motion": "Be 100%"}], "optical_modes_by_where_symmetry_allows_them": {"Raman": "2A1g + 2B1g + 2B2g + 2Eg", "infrared": "4A2u + 7Eu", "neither Raman nor infrared": "A1u + 2A2g + 2B1u + 3B2u"}}, "ground_state": {"method": "r²SCAN", "program": "dft", "energy_above_hull_meV_per_atom": 0, "magnetic_order": "antiferromagnetic"}, "notes_on_the_results": {"notes": ["In r²SCAN the crystal has no gap, so any laser would be in resonance.", "A separate calculation of its harmonic spectrum, by frozen waves, found no imaginary mode at its own wavevectors."]}, "run_times": {"this_property": ["r²SCAN finite-difference Γ-point phonons with their ground state (26 atoms, 400 k-points, spin-polarised): 8.5 min on 16 vCPUs (Intel Xeon)."]}}